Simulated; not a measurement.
{"formula": "Rb2NpI4Cl2", "space_group": "C2/m", "property": "magnetic ordering temperature, exchange couplings and magnons", "method": {"name": "r²SCAN+U (U = 1 eV on Np) fit to collinear orders' energies, with a classical Monte Carlo", "program": "The DFT code and UppASD 6.0.2", "known_error": "Our tests had too few crystals with such spins to give its error."}, "notes": ["These values belong to the calculated collinear order, which may well not be the real one, and another order would have others.", "The couplings are from the energies of collinear orders, with the relaxed crystal held. 12 runs were made, in cells of up to 36 atoms. The k-meshes have 8 to 18 points.", "The Curie–Weiss temperature is much rougher than an ordering temperature, and can have the wrong sign where couplings compete.", "With the same couplings, quantum spins S would have mean-field and Curie–Weiss temperatures (S + 1)/S times as large as these classical ones.", "With a U the couplings and magnons may still be too strong. Classical spins order too low, which can hide that in the temperature.", "The remaining notes are on the crystal's structure and ground state.", "The ground state's moments on neptunium are the spins alone, without the orbital moments that spin–orbit coupling brings. The real moments on neptunium, and their order, may be quite different, or they may vanish.", "r²SCAN+U can choose the wrong magnetic order, or give one to a crystal that really has none."], "caution": "Some of these results are doubtful; see the notes after them.", "structure": {"cell": {"a": 13.315, "b": 8.427, "c": 6.672, "beta": 99.29}, "sites": [["Rb", "4i", 0.3391, 0, 0.709], ["Np", "2a", 0, 0, 0], ["I", "8j", 0.1034, 0.2565, 0.7917], ["Cl", "4i", 0.1514, 0, 0.2946]], "relaxed_in": "r²SCAN+U (U = 1 eV on Np)", "starting_structure": "a calculated one from the Alexandria database"}, "values": {"neel_temperature_K": null}, "ground_state": {"method": "r²SCAN+U", "program": "dft", "energy_above_hull_meV_per_atom": 42, "magnetic_order": "antiferromagnetic"}, "notes_on_the_results": {"notes": ["Because of the f moments of Np, none of the figures below is given as a value.", "They are fitted to E = −Σ J e·e over pairs of unit vectors, so a positive J favours parallel spins. There are 3 couplings, out to 8.4 Å, which take in those of longer bonds. The fit misses the energies by 0.00 meV per spin, where those energies span 1.1 meV per spin. The spins are Np 3.0 μB, by the orders' net moments. Spin–orbit coupling is left out, and the functional describes the f moments of Np badly, so what follows may be far from the truth.", "The chief couplings in meV, each with the first atom's number of such neighbours and how their spins lie: Np–Np −0.08 (2 at 6.67 Å, opposed), −0.05 (4 at 7.88 Å, half opposed), −0.41 (2 at 8.43 Å, opposed).", "All of one atom's couplings add up to: Np +0.97 meV. In such a sum each counts as positive where it favours this order. In the model, parallel spins lie 1.1 meV per spin above this order, with the structure held.", "Cooled in UppASD, the model ends in a spiral or canted state, under 0.01 meV per spin below this order. That gain is 0.6% of the cooled state's energy. In that state the Np–Np pairs at 7.88 Å that are parallel in this order have a mean cosine of +0.17, and the Np–Np pairs at 7.88 Å that are opposed in this order have a mean cosine of −0.30. The gain is under twice what the fit misses its own energies by, so it doesn't show which state is really lower.", "In a classical Monte Carlo (UppASD) the cooled state orders at 1.4 K, against 3.8 K in mean field. That state isn't the collinear order that was calculated, but is nearly level with it and has no net moment either. In one direction its order has next to no stiffness, since its layers or chains are hardly coupled or since couplings cancel, and a lone layer or chain of such spins never quite orders. So the Monte Carlo's figure is only an estimate: the temperature at which the order spreads across the finite sample that was simulated, or across one of its layers. Whether and where the real crystal orders would depend on its anisotropy and on quantum fluctuations, which are left out. The Curie–Weiss temperature is −4.6 K for these classical spins."]}, "run_times": {"this_property": ["r²SCAN+U single point, 6 runs (spin-polarised): from 36 s (18 atoms, 18 k-points) to 2.8 min (36 atoms, 8 k-points) on 16 vCPUs (Intel Xeon), summing to 8.3 min.", "r²SCAN+U single point, 6 runs (18 atoms, 18 k-points, spin-polarised): 2.0 to 3.0 min each on 4 vCPUs (Intel Xeon), summing to 16 min.", "UppASD, classical Heisenberg Monte Carlo temperature scan with the model's ground state and spin waves (2 spins and 8 couplings per cell, supercells of some thousands of spins): 26 s on 16 vCPUs (AMD EPYC).", "Together these used 3.4 vCPU-hours."]}}